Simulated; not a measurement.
{"material": "amorphous Ge₁₇Se₆₈Te₁₅", "nominal_atomic_percent": {"Ge": 17.0, "Se": 68.0, "Te": 15.0}, "how_its_cells_were_made": "A learned potential (a NEP) cooled 6 melts of about 100 atoms (starting temperature 1200 K) at 0.7 K/ps, under 0.3 GPa, and another, PET-MAD, annealed them. VASP, in r²SCAN+rVV10 without spin, then relaxed each glass's atoms and volume at 0 K. The melts were cooled under a load, which was chosen to bring six trial glasses near their measured densities. So fast a quench leaves more disorder than a real glass has, and the composition may really crystallise or unmix.", "cell": "Number 5 of 6. One cell's values scatter about the glass's.", "atoms_in_the_cell": {"Ge": 17, "Se": 68, "Te": 15}, "structure": {"method": "A learned potential's quench, last relaxed in r²SCAN+rVV10 by our DFT code.", "cubic_cell_side_angstrom": 14.733, "positions_angstrom": {"Ge": [[7.97, 4.28, 6.36], [12.96, 13.47, 2.67], [2.78, 8.93, 3.13], [11.97, 11.26, 12.24], [5.55, 13.63, 9.63], [14.31, 13.38, 13.93], [6.72, 0.32, 12.79], [7.49, 4.56, 2.83], [10.15, 6.39, 4.38], [2.42, 1.94, 5.2], [5.87, 5.34, 10.64], [0.67, 11.04, 3.86], [9.3, 9.2, 13.3], [2.69, 11.42, 10.11], [6.56, 11.38, 13.85], [4.72, 4.51, 4.89], [12.6, 13.81, 10.8]], "Se": [[6.42, 13.8, 7.45], [0.01, 4.64, 12.4], [13.17, 11.14, 3.13], [10.09, 10.09, 8.13], [3.69, 0.19, 10.33], [14.03, 6.2, 5.81], [12.9, 11.54, 14.4], [9.29, 11.76, 4.55], [13.13, 6.26, 9.65], [13.51, 0.42, 12.53], [5.07, 11.35, 10.15], [2.2, 0.12, 3.67], [8.38, 3.84, 0.76], [4.07, 4.49, 9.3], [0.94, 8.81, 4.64], [10.92, 13.64, 1.49], [0.99, 1.23, 6.96], [4.66, 2.3, 5.81], [4.8, 8.56, 4.29], [5.16, 4.53, 2.56], [2.46, 11.16, 2.31], [1.54, 3.8, 4.0], [8.15, 6.79, 3.2], [1.8, 9.98, 8.41], [2.0, 10.72, 12.32], [12.8, 14.64, 8.58], [10.47, 12.95, 11.49], [6.14, 9.79, 2.77], [2.7, 3.7, 0.26], [2.65, 7.52, 1.18], [1.01, 12.67, 5.59], [0.0, 14.37, 1.32], [11.33, 9.01, 12.12], [14.28, 8.02, 10.68], [8.85, 0.48, 13.85], [7.86, 2.86, 8.26], [3.96, 0.46, 2.15], [8.45, 6.95, 13.16], [11.46, 1.82, 8.51], [5.18, 7.29, 11.86], [8.12, 2.9, 4.43], [9.96, 5.52, 6.59], [8.03, 9.23, 7.25], [7.68, 13.57, 4.33], [10.76, 6.37, 9.83], [12.55, 14.72, 4.62], [5.51, 12.73, 4.12], [6.14, 5.78, 6.26], [13.38, 7.97, 1.8], [1.85, 12.83, 13.36], [4.76, 9.84, 14.22], [7.99, 11.67, 1.02], [11.11, 8.54, 4.6], [9.67, 10.02, 0.78], [3.3, 6.62, 8.67], [7.71, 6.17, 9.34], [11.52, 4.85, 3.2], [7.93, 10.68, 12.06], [13.71, 11.7, 10.69], [2.6, 5.5, 5.24], [6.12, 8.44, 0.81], [6.91, 8.48, 9.11], [2.02, 13.58, 9.31], [13.16, 4.19, 6.78], [5.47, 2.36, 13.03], [5.34, 13.42, 13.83], [7.11, 3.73, 11.89], [7.48, 14.54, 10.64]], "Te": [[0.37, 3.35, 8.18], [11.69, 6.24, 1.09], [9.24, 0.88, 7.44], [14.61, 7.05, 13.16], [0.52, 6.21, 1.51], [7.92, 1.36, 1.29], [2.73, 7.47, 11.01], [10.37, 5.58, 12.26], [2.47, 4.06, 12.48], [2.87, 1.15, 14.71], [4.22, 13.05, 6.38], [12.4, 7.96, 6.74], [10.62, 12.2, 6.64], [10.37, 0.78, 3.2], [14.65, 11.44, 7.51]]}}, "density": {"method": "The volume that VASP's r²SCAN+rVV10 gave after the learned potential's quench.", "known_error": "It was about 4% under the measured density in 32 chalcogenide glasses and films.", "g_per_cm3": 4.42}, "thermal_conductivity": {"method": "Calculated by the harmonic theory of Allen and Feldman, in r²SCAN+rVV10 without spin, by our plane-wave PAW DFT code. That relaxed the cell's atoms again at its volume, to 0.003 eV/Å, and found its force constants by perturbation theory, at 300 eV and Γ. They were interpolated to 4×4×4 wavevectors, with the long-ranged forces of the Born charges. A mode's diffusivity sums its couplings to the others by the heat flux, and we gave that sum's delta function a Gaussian's standard deviation of 0.35 meV, which is four spacings of the lower half of the modes. The modes have Bose–Einstein statistics, and the structure is frozen at every temperature. Anharmonicity, the long free paths of sound waves, any electrons' heat and a film's interfaces are left out.", "known_error": "It usually reads low, and it failed its check on changes. For about 35 chalcogenide glasses and films at room temperature, it gave a median of about 0.75 of the measured value, and 0.6 to 1.15 for eight in ten. Most bulk selenides read about 0.7, as did Ge₂Sb₂Te₅, the best-measured film, while one laboratory's films and two Te-rich glasses mostly read high. It followed the changes among bulk Ge–Ga–Se glasses, but among like tellurides it did worse than assuming none. Other temperatures are unchecked, and many such glasses soften or crystallise below 600 K.", "at_300_k_w_per_m_k": 0.125, "along_x_y_and_z_at_300_k_w_per_m_k": [0.141, 0.103, 0.13], "by_temperature_w_per_m_k": {"100 K": 0.116, "150 K": 0.121, "200 K": 0.123, "250 K": 0.124, "300 K": 0.125, "400 K": 0.126, "500 K": 0.126, "600 K": 0.126}}, "dielectric_response": {"method": "Perturbation theory in r²SCAN+rVV10 by our DFT code, on one shifted k-point, with the ions' part from the harmonic modes at Γ. One soft mode can dominate that part in a cell.", "known_error": "These weren't checked against measurements, and defect levels in a quenched cell's gap can inflate them. In 99 chalcogenide cells the electronic constant was a median 6% above that of a method in VASP, and the static one 9%.", "electronic_dielectric_constant": 7.9, "static_dielectric_constant": 10.8, "mean_born_charges_e": {"Ge": 2.46, "Se": -0.77, "Te": 0.69}}, "run_times": ["r²SCAN+rVV10 relaxation, perturbation theory with a field and Allen–Feldman sums in our DFT code (100 atoms): 1,250 s on 16 vCPUs (AMD EPYC)."]}